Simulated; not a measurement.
{"formula": "C20H8Br2O2", "space_group": "P2_1/c", "property": "effective masses", "method": {"name": "r²SCAN+rVV10 without spin–orbit coupling or phonons, as the bare bands' conductivity masses, averaged over each edge's carriers at 300 K", "program": "The DFT code and BoltzTraP2 26.3.1"}, "notes": ["A carrier's mass is the harmonic mean over directions.", "The distance to the next band is the least at one k-point, among the states within 0.1 eV of the edge.", "A density-of-states mass gives the effective density of states at 300 K, and can lie under the conductivity mass where a band isn't parabolic.", "Values are capped at 50 mₑ. A heavier mass is only rough, and the interpolation's noise can make it far too light."], "caution": "Some of these results are doubtful; see the notes after them.", "values": {"electron_mass_mₑ": 3.3, "electron_masses_by_direction_mₑ": {"at 6° from a": 2.9, "at 6° from the normal to the ab plane": 3.4, "along b": 3.5}, "electron_density_of_states_mass_mₑ": 2.7, "effective_density_of_conduction_states_at_300_K_per_cm3": 1.1e+20, "conduction_bottom_at": "Γ", "distance_to_the_next_conduction_band_eV": 0.0, "hole_mass_mₑ": 5.3, "hole_masses_by_direction_mₑ": {"along a": 2.2, "along b": 8.2, "normal to the ab plane": "over 50"}, "hole_density_of_states_mass_mₑ": 6.3, "effective_density_of_valence_states_at_300_K_per_cm3": 4e+20, "valence_top_at": "Γ", "distance_to_the_next_valence_band_eV": 0.0}, "structure": {"cell": {"a": 3.793, "b": 13.48, "c": 13.886, "beta": 96.49}, "sites": [["C", "4e", 0.0537, 0.093, 0.4665], ["C", "4e", 0.0547, 0.7487, 0.4692], ["C", "4e", 0.0877, 0.2016, 0.4479], ["C", "4e", 0.0816, 0.5804, 0.9439], ["C", "4e", 0.0979, 0.6487, 0.4529], ["C", "4e", 0.1371, 0.0143, 0.4088], ["C", "4e", 0.1472, 0.6787, 0.9039], ["C", "4e", 0.2374, 0.6223, 0.3679], ["C", "4e", 0.2777, 0.7068, 0.8188], ["C", "4e", 0.3239, 0.6922, 0.301], ["H", "4e", 0.0281, 0.5939, 0.5045], ["H", "4e", 0.2417, 0.0268, 0.3402], ["H", "4e", 0.3459, 0.6528, 0.7662], ["H", "4e", 0.434, 0.6698, 0.2357], ["O", "4e", 0.2136, 0.2399, 0.3802], ["Br", "4e", 0.3167, 0.0144, 0.8451]], "relaxed_in": "r²SCAN+rVV10", "starting_structure": "a measured one from the Crystallography Open Database"}, "ground_state": {"method": "r²SCAN+rVV10", "program": "dft", "energy_above_hull_meV_per_atom": 255, "magnetic_order": "none"}, "notes_on_the_results": {"notes": ["Holes, whose edge lies at Γ: 2.24 mₑ along a, 8.21 along b and 1900 normal to the ab plane, with a harmonic mean of 5.28. Their density-of-states mass, with all bands and valleys, is 6.31 mₑ. Two bands meet at the edge, to within 5 meV.", "A check of the slopes at some points suggests that the interpolation makes the electrons about 7% too light.", "The remaining notes are on the crystal's structure and ground state.", "Its volume ends 5% smaller than in the measured structure from which it began. The calculation leaves out thermal and zero-point expansion.", "In our tests on crystals of molecules, so narrow a gap in r²SCAN+rVV10 was typically 25 to 40% narrower than HSE06's, which may itself be too narrow."], "on_the_method": {"known_error": "We have no test on crystals of molecules or on bands as narrow as its electrons' and holes', whose masses depend strongly on the functional, and whose real carriers often hop as small polarons."}}, "run_times": {"this_property": ["r²SCAN+rVV10 single point with band energies, 5 runs (64 atoms, 20 k-points): from 32 s (bands at 32 k-points) to 3.2 min (bands at 320 k-points) on 16 vCPUs (Intel Xeon), summing to 7.3 min.", "BoltzTraP2, band interpolation and Boltzmann transport (64 atoms, 4 bands, 258 irreducible k-points): 2 s on 4 vCPUs (Intel Xeon).", "Together these used 2.0 vCPU-hours."]}}